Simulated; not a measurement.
{"formula": "CoS2", "space_group": "Pbca", "property": "the elastic constants, and the bulk, shear and Young's moduli, in a hybrid", "method": {"name": "small strains in a hybrid, starting from the crystal as relaxed in HSEsol", "program": "dft", "run_in": "HSEsol", "by_quantity": ["bulk modulus: HSEsol, Hill's mean", "elastic constant C₁₁, elastic constant C₁₂, elastic constant C₁₃, elastic constant C₃₃, elastic constant C₄₄, elastic constant C₆₆: HSEsol; in the listed cell's axes, as a mean over any domains of the calculated Pbca structure"], "in_general": "The crystal is strained slightly along each independent direction, in the hybrid that relaxed it and its own magnetic order. Each cell's atoms are relaxed on a coarse k-mesh, and r²SCAN's change of stress on a fine one corrects for that, except in a magnetic or correlated insulator, or where a strain nearly closes r²SCAN's gap. The moduli are Hill's means at 0 K. The DFT code relaxes the crystal and each strained cell's atoms, and gives the stresses. Our own scripts combine them and fit the constants.", "caveats": ["Those differ slightly, which adds to the error of any difference between the runs, and can by itself fail a check."]}, "caution": "Some of these results are doubtful; see the notes after them.", "values": {"bulk_modulus_in_GPa": 104, "shear_modulus_in_GPa": 86, "Young's_modulus_in_GPa": 203}, "structure": {"cell": {"a": 5.359, "b": 5.362, "c": 5.86}, "sites": [["Co", "4a", 0, 0, 0], ["S", "8c", 0.1124, 0.1138, 0.4012]], "relaxed_in": "HSEsol", "starting_structure": "a measured one from the Crystallography Open Database"}, "notes_on_the_results": {"notes": ["The DFT code strained the relaxed crystal in HSEsol. Its largest moment is 1.03 μB. Its stresses are corrected for a coarse k-mesh by runs of r²SCAN. r²SCAN has next to no gap there, so that correction is rough.", "Elastic constants in GPa (atoms relaxed under strains of about 2%, x along a and y in the plane of a and b): C₁₁ = 304, C₁₂ = 49.1, C₁₃ = 54.4, C₂₂ = 325, C₂₃ = 33.3, C₃₃ = 123, C₄₄ = 72.5, C₅₅ = 77.7, C₆₆ = 98.9.", "A polycrystal, by Hill's mean: bulk modulus 104 GPa, shear modulus 86.2 GPa, Young's modulus 203 GPa, Poisson's ratio 0.18.", "With 125 k-points on the coarse mesh in place of 54, the bulk and shear moduli are 104 and 88.3 GPa, and single strains' stiffnesses move by up to 10%.", "Held at the hybrid's lattice and not its own, and with its atoms relaxed, r²SCAN gives a bulk modulus of 104 GPa and a shear modulus of 79.2 GPa."], "on_the_method": {"caveats": ["The DFT code strained the relaxed crystal in HSEsol. Its largest moment is 1.03 μB. Its stresses are corrected for a coarse k-mesh by runs of r²SCAN.", "r²SCAN has next to no gap there, so that correction is rough.", "With 125 k-points on the coarse mesh in place of 54, the bulk and shear moduli are 104 and 88.3 GPa, and single strains' stiffnesses move by up to 10%."]}}, "run_times": {"this_calculation": ["r²SCAN relaxation in a fixed cell for the elastic constants, 7 runs (12 atoms, 1,210 k-points, spin-polarised): from 2.4 min (4 steps) to 6.8 min (5 steps) on 16 vCPUs, summing to 32 min.", "HSEsol relaxation in a fixed cell for the elastic constants, 7 runs (12 atoms, 54 k-points, spin-polarised): from 2.8 min (2 steps) to 9.2 min (4 steps) on 16 vCPUs, summing to 32 min.", "r²SCAN single point for the elastic constants, 13 runs (12 atoms, spin-polarised): from 14 s (54 k-points) to 39 s (5×5×5 k-mesh) on 4 vCPUs, summing to 5.6 min.", "r²SCAN single point for the elastic constants, 7 runs (12 atoms, 1,210 k-points, spin-polarised): 51 s to 1.7 min each on 16 vCPUs, summing to 8.7 min.", "HSEsol single point for the elastic constants, 6 runs (12 atoms, 5×5×5 k-mesh, spin-polarised): 2.9 to 6.0 min each on 16 vCPUs, summing to 27 min.", "Together these used 27 vCPU-hours."]}}